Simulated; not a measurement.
{"formula": "CoC2O4·2H2O", "space_group": "C2/c", "property": "Bader charges", "method": {"name": "r²SCAN+U+rVV10 (U = 2.3 eV on Co), with Bader's analysis of the density", "program": "our DFT code", "known_error": "In our tests on over 100 crystals, our DFT code's and VASP's mean charges of an element differed by 0.01 e in the median, and by about 0.3 e at most, in perchlorates, where our DFT code's match a calculation with all the electrons."}, "notes": ["A Bader charge is not an oxidation state: in a salt it's usually smaller, and in an alloy it also counts how the atoms share the space.", "Our own script averages the atoms' charges, and gives any maximum of the density on a bond between two like atoms of a non-metal or metalloid to those atoms.", "The remaining notes are on the crystal's structure and ground state.", "In our tests on oxides, the gap in r²SCAN with a U missed measured ones by 0.5 eV on average, and was about as often too wide as too narrow.", "r²SCAN+U+rVV10 can choose the wrong magnetic order, or give one to a crystal that really has none."], "values": {"mean_charges_e": {"Co": 1.47, "H": 0.64, "C": 1.74, "O": -1.25}, "mean_basin_volumes_Å3": {"Co": 9.5, "H": 1.7, "C": 5.0, "O": 15.0}}, "structure": {"cell": {"a": 11.061, "b": 5.441, "c": 9.382, "beta": 124.47}, "sites": [["Co", "4e", 0, 0.0605, 0.25], ["H", "8f", 0.1681, 0.1531, 0.1434], ["H", "8f", 0.2307, 0.3784, 0.6522], ["C", "8f", 0.0511, 0.4382, 0.8505], ["O", "8f", 0.0885, 0.3565, 0.4247], ["O", "8f", 0.0888, 0.2327, 0.9235], ["O", "8f", 0.1837, 0.0559, 0.2403]], "relaxed_in": "r²SCAN+U+rVV10 (U = 2.3 eV on Co)", "starting_structure": "a measured one from the Crystallography Open Database"}, "ground_state": {"method": "r²SCAN+U+rVV10", "program": "our DFT code", "energy_above_hull_meV_per_atom": 41, "magnetic_order": "antiferromagnetic"}, "notes_on_the_results": {"notes": ["The remaining notes are on the crystal's structure and ground state.", "Its volume ends 6% smaller than in the measured structure from which it began. The calculation leaves out thermal and zero-point expansion."]}, "run_times": {"this_property": ["Our DFT code, r²SCAN+U+rVV10 single point with Bader charges (52 atoms, 96 k-points, spin-polarised): 4.5 min on 16 vCPUs (AMD EPYC)."]}}